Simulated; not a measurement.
{"formula": "Tl2SrInI6", "space_group": "R3", "property": "effective masses", "method": {"name": "r²SCAN+rVV10 without spin–orbit coupling or phonons, as the bare bands' conductivity masses, averaged over each edge's carriers at 300 K", "program": "The DFT code and BoltzTraP2 26.3.1"}, "notes": ["A carrier's mass is the harmonic mean over directions.", "The distance to the next band is the least at one k-point, among the states within 0.1 eV of the edge.", "The masses are averaged over magnetic domains.", "Spin–orbit coupling on its heavy atoms can change the masses markedly.", "The moments are held in their order, which a real crystal may have lost at 300 K. Another order, even of nearly the same energy, can halve or double a heavy mass.", "The remaining notes are on the crystal's structure and ground state.", "r²SCAN+rVV10 can choose the wrong magnetic order, or give one to a crystal that really has none."], "caution": "Some of these results are doubtful; see the notes after them.", "values": {"electron_mass_mₑ": 10, "electron_masses_by_direction_mₑ": {"in the ab plane": 11, "along c": 8.9}, "electron_density_of_states_mass_mₑ": 8.6, "effective_density_of_conduction_states_at_300_K_per_cm3": 6.3e+20, "distance_to_the_next_conduction_band_of_its_spin_eV": 2.28, "hole_mass_mₑ": 7.3, "hole_masses_by_direction_mₑ": {"in the ab plane": 7.0, "along c": 8.1}, "hole_density_of_states_mass_mₑ": 3.9, "effective_density_of_valence_states_at_300_K_per_cm3": 1.9e+20, "distance_to_the_next_valence_band_of_its_spin_eV": 1.13}, "structure": {"cell": {"a": 8.5, "c": 21.241}, "sites": [["Tl", "3a", 0, 0, 0], ["Tl", "3a", 0, 0, 0.4991], ["Sr", "3a", 0, 0, 0.2069], ["In", "3a", 0, 0, 0.7058], ["I", "9b", 0.0554, 0.3355, 0.7803], ["I", "9b", 0.0635, 0.7071, 0.2826]], "relaxed_in": "r²SCAN+rVV10", "starting_structure": "a calculated one from the Alexandria database"}, "ground_state": {"method": "r²SCAN+rVV10", "program": "dft", "energy_above_hull_meV_per_atom": 100, "magnetic_order": "antiferromagnetic"}, "notes_on_the_results": {"notes": ["The gap of these bands, 0.31 eV, is well under HSE06's, 0.62, so their edges may be other states than the real ones, or have other shapes.", "The magnetic cell is twice as large as the crystal's primitive cell. That folds the bands, so the next band can be the same one, brought from another wavevector.", "The remaining notes are on the crystal's structure and ground state.", "The ground state's band edges weren't searched for again with spin–orbit coupling, so its gap with that may be too wide.", "In r²SCAN+rVV10, a gap as narrow as this crystal's is often half the real one, or less."], "on_the_method": {"known_error": "We have no test on magnets or on bands as narrow as its electrons' and holes', whose masses depend strongly on the functional, and whose real carriers often hop as small polarons."}}, "run_times": {"this_property": ["r²SCAN+rVV10 single point with band energies, 6 runs (20 atoms, 108 k-points, spin-polarised): from 52 s (bands at 1 k-point) to 12 min (bands at 320 k-points) on 16 vCPUs, summing to 31 min.", "BoltzTraP2, band interpolation and Boltzmann transport (20 atoms, 4 bands, 294 irreducible k-points): 3 s on 4 vCPUs (AMD EPYC).", "Together these used 8.2 vCPU-hours."]}}